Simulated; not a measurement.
{"formula": "MgSnP14", "space_group": "Pnma", "property": "electric field gradients and quadrupole couplings", "method": {"name": "r²SCAN", "program": "dft", "known_error": "In our tests on 74 crystals, 83 quadrupole couplings of various elements lay typically 10% from the measured ones, and within 25% four times in five, though small ones can be far off."}, "notes": ["The gradients are for atoms at rest. Vzz is the tensor's principal value of largest size. A coupling is the size of eQVzz/h, for the isotope's tabulated quadrupole moment Q (Stone, IAEA, INDC(NDS)-0833, 2021). A site's number counts its element's sites in the structure's order.", "Spin–orbit coupling is left out, which can move the gradients at and beside Sn. In our tests it moved some heavy elements' by next to nothing, and Bi's in Bi₂Se₃ by over half.", "The remaining notes are on the crystal's structure and ground state.", "The gap in r²SCAN is typically 20 to 30% too narrow, by our tests."], "caution": "Some of these results are doubtful; see the notes after them.", "structure": {"cell": {"a": 13.212, "b": 9.82, "c": 11.087}, "sites": [["Mg", "4c", 0.1786, 0.25, 0.0055], ["Sn", "4c", 0.3327, 0.25, 0.3997], ["P", "4c", 0.0285, 0.25, 0.1624], ["P", "4c", 0.0905, 0.25, 0.6072], ["P", "4c", 0.3276, 0.25, 0.1573], ["P", "4c", 0.4512, 0.25, 0.7769], ["P", "8d", 0.0244, 0.5763, 0.1529], ["P", "8d", 0.0602, 0.0819, 0.2882], ["P", "8d", 0.0809, 0.5788, 0.5908], ["P", "8d", 0.1391, 0.0477, 0.8652], ["P", "8d", 0.1799, 0.0762, 0.6759]], "relaxed_in": "r²SCAN", "starting_structure": "a guess, made by putting other elements into another crystal's structure, and relaxing or resizing it with learned potentials"}, "values": {"sites": {"Mg": {"Vzz_1e21_V_per_m2": -1.23, "asymmetry": 0.61, "Vzz_axis": "at 51° to its shortest bond (to P)", "isotope": "25Mg", "quadrupole_coupling_size_MHz": 5.94, "highest_NQR_line_MHz": 1.67}, "Sn": {"Vzz_1e21_V_per_m2": -20.6, "asymmetry": 0.09}, "P1": {"Vzz_1e21_V_per_m2": -9.17, "asymmetry": 0.43}, "P2": {"Vzz_1e21_V_per_m2": -9.56, "asymmetry": 0.32}, "P3": {"Vzz_1e21_V_per_m2": -8.6, "asymmetry": 0.42}, "P4": {"Vzz_1e21_V_per_m2": -9.71, "asymmetry": 0.25}, "P5": {"Vzz_1e21_V_per_m2": -9.97, "asymmetry": 0.14}, "P6": {"Vzz_1e21_V_per_m2": -9.21, "asymmetry": 0.17}, "P7": {"Vzz_1e21_V_per_m2": -9.16, "asymmetry": 0.21}, "P8": {"Vzz_1e21_V_per_m2": 9.54, "asymmetry": 0.92}, "P9": {"Vzz_1e21_V_per_m2": -9.99, "asymmetry": 0.15}}}, "ground_state": {"method": "r²SCAN", "program": "dft", "energy_above_hull_meV_per_atom": 0, "magnetic_order": "none"}, "notes_on_the_results": {"notes": ["Where the asymmetry is near 1, Vzz's sign and axis say little."]}, "run_times": {"this_property": ["r²SCAN single point with electric field gradients (64 atoms, 36 k-points): 28 s on 16 vCPUs (AMD EPYC)."]}}